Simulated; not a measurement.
{"material": "amorphous Zr₀.₈Ga₀.₂O₁.₉ on GaN", "family": "amorphous insulators on GaN and silicon carbide", "design": {"channel": "GaN", "host": "Zr", "guest": "Ga", "share": 0.2, "nitrogen": 0}, "what": "one cell of amorphous Zr₀.₈Ga₀.₂O₁.₉", "formula": "Ga8Zr32O76", "method": "Quenched from the melt with the learned potential PET-MAD, which also gave the vibrations, and relaxed with its cell in r²SCAN (our DFT code). The gap with vibrations is from one snapshot, so its difference from the gap at rest is noisy. A gap is at Γ. It passes over one filled level for every 20 anions, and up to as many empty ones that are spread over fewer than ten atoms. The optical permittivity is from r²SCAN in VASP.", "check_against_measurements": {"summary": "Barriers for holes were compared with 18 photoemission values from three groups, mostly of simple oxides on GaN. A change of insulator within one group's values was 0.63 eV off, against 1.03 eV for predicting no change, but among the metal oxides alone it was hardly better than predicting no change. Barriers for electrons failed the same check (1.6 eV off, no better than no change), and oxynitrides, the interface's own dipole and the other properties are unchecked.", "properties": {"barrier for holes": {"bar": "missed, with an error in a change of 0.63 eV, where 0.5 was allowed and predicting no change gives 1.03", "least_change_taken_as_resolved": "0.65 eV"}}, "failed": {"barrier for electrons": "an error in a change of 1.63 eV, against a bar of 0.50 and 1.60 for predicting no change"}}, "known_limit": "Against 12 measured cases on GaN and SiC, ten of this method's conduction edges were within about 0.8 eV, as often high as low. MgO's was about 3 eV too low, and that of an oxide of Al and Ti 1.5 eV too high. So a change in the barrier for electrons between insulators was no better than predicting none.", "caveats": ["By our own rule, a cell is partly crystallised if its cations' strongest Bragg peak is over half a perfect crystal's. Glassy ones have 0.15 to 0.4 of it, and some lie between.", "The hybrid's gaps of these glasses can miss those of real films by about 2 eV either way. Silica's is 9.9 eV against a measured 8.9 (Afanas'ev and Stesmans, 2000), and MgO's barriers on GaN are 2.3 eV for holes and 0.1 for electrons, against a measured 1.2 and 2.8 (Supardan and colleagues, 2019)."], "quench_ps": 14.1, "partly_crystallised": false, "density_g_cm3": 5.222, "optical_permittivity_zz": 4.257, "gap_ev": {"r2scan": 4.148, "hse06": 5.217, "dielectric_dependent_pbe0": 5.84, "dielectric_dependent_pbe0_with_vibrations": 5.387}, "cations": {"Ga": {"anions_around": 4.625, "median_bond_angstrom": 1.864}, "Zr": {"anions_around": 6.531, "median_bond_angstrom": 2.125}}, "largest_force_left_ev_angstrom": 0.227, "structure_from_learned_potential": {"lattice_angstrom": [[11.465, 0.0, 0.0], [0.0, 11.465, 0.0], [0.0, 0.0, 11.465]], "sites_fractional": [["O", 0.8338, 0.2537, 0.5019], ["Zr", 0.9969, 0.6025, 0.5324], ["O", 0.8955, 0.2479, 0.7706], ["Zr", 0.4445, 0.4998, 0.0015], ["Zr", 0.8022, 0.079, 0.4766], ["O", 0.938, 0.3388, 0.0423], ["O", 0.4804, 0.0995, 0.2588], ["Zr", 0.6913, 0.3191, 0.3743], ["Ga", 0.1235, 0.6622, 0.2742], ["O", 0.1961, 0.7774, 0.1887], ["O", 0.2183, 0.5425, 0.3146], ["O", 0.9904, 0.4895, 0.3845], ["O", 0.1078, 0.1207, 0.8779], ["O", 0.8992, 0.8815, 0.4987], ["Zr", 0.7458, 0.1683, 0.8354], ["O", 0.1016, 0.7207, 0.9679], ["O", 0.4627, 0.2437, 0.5477], ["Zr", 0.7843, 0.2384, 0.1021], ["O", 0.4357, 0.5799, 0.8411], ["O", 0.4977, 0.5412, 0.1735], ["O", 0.231, 0.1482, 0.2939], ["Zr", 0.7705, 0.7883, 0.3774], ["O", 0.3692, 0.3157, 0.1984], ["Zr", 0.9774, 0.9283, 0.6533], ["O", 0.3044, 0.0868, 0.4955], ["O", 0.3041, 0.3632, 0.4185], ["Zr", 0.33, 0.7206, 0.7894], ["Ga", 0.48, 0.1497, 0.6733], ["O", 0.5239, 0.803, 0.832], ["Zr", 0.3933, 0.207, 0.3828], ["O", 0.614, 0.8843, 0.1057], ["Ga", 0.2297, 0.6911, 0.057], ["Zr", 0.6553, 0.896, 0.7033], ["O", 0.0046, 0.6136, 0.1749], ["O", 0.3599, 0.4344, 0.6709], ["Zr", 0.6074, 0.6385, 0.8171], ["O", 0.8229, 0.6492, 0.4902], ["O", 0.1521, 0.9507, 0.3415], ["O", 0.3521, 0.7502, 0.9707], ["O", 0.999, 0.7217, 0.6665], ["Zr", 0.3293, 0.9492, 0.6117], ["O", 0.9948, 0.1016, 0.5982], ["Zr", 0.5025, 0.7287, 0.4915], ["O", 0.6516, 0.1305, 0.0177], ["Zr", 0.5336, 0.9272, 0.2882], ["O", 0.7998, 0.4941, 0.1134], ["Zr", 0.127, 0.0986, 0.4553], ["Zr", 0.9401, 0.4395, 0.2249], ["O", 0.5639, 0.5959, 0.6297], ["O", 0.6491, 0.8092, 0.5382], ["O", 0.5951, 0.7389, 0.3255], ["O", 0.9015, 0.8786, 0.0509], ["Zr", 0.3781, 0.4784, 0.2874], ["Zr", 0.2105, 0.264, 0.1452], ["O", 0.7284, 0.743, 0.7424], ["O", 0.7056, 0.9481, 0.3553], ["O", 0.7392, 0.3154, 0.9391], ["O", 0.4634, 0.3306, 0.9854], ["O", 0.6184, 0.5785, 0.9869], ["Zr", 0.7398, 0.5391, 0.6046], ["O", 0.905, 0.466, 0.6151], ["O", 0.0617, 0.0519, 0.1373], ["O", 0.4503, 0.0362, 0.9475], ["O", 0.9567, 0.0769, 0.3752], ["O", 0.198, 0.9402, 0.0008], ["O", 0.7335, 0.5121, 0.7827], ["O", 0.7015, 0.9771, 0.8609], ["O", 0.9875, 0.8879, 0.8212], ["O", 0.2829, 0.8988, 0.7848], ["Zr", 0.6682, 0.5846, 0.1937], ["Zr", 0.0421, 0.2987, 0.8894], ["Zr", 0.8222, 0.4762, 0.9385], ["O", 0.1387, 0.9354, 0.5709], ["O", 0.1111, 0.3415, 0.7314], ["O", 0.7798, 0.72, 0.2021], ["O", 0.6573, 0.1546, 0.4202], ["O", 0.3323, 0.1105, 0.7284], ["O", 0.0939, 0.2722, 0.4823], ["Ga", 0.144, 0.4121, 0.4071], ["Zr", 0.4724, 0.4275, 0.5453], ["Zr", 0.9664, 0.2912, 0.6106], ["Zr", 0.4985, 0.1973, 0.0909], ["O", 0.7859, 0.0104, 0.6479], ["O", 0.5051, 0.9867, 0.6445], ["O", 0.8688, 0.6595, 0.9533], ["O", 0.3974, 0.902, 0.1631], ["O", 0.301, 0.1241, 0.0738], ["O", 0.8773, 0.0994, 0.9608], ["O", 0.4338, 0.8835, 0.4243], ["O", 0.9828, 0.4852, 0.8637], ["O", 0.1924, 0.6086, 0.7756], ["O", 0.2922, 0.5431, 0.0794], ["O", 0.0808, 0.7152, 0.4187], ["Zr", 0.0116, 0.6645, 0.8384], ["Ga", 0.9089, 0.7223, 0.101], ["Ga", 0.0342, 0.8647, 0.4036], ["Zr", 0.2306, 0.9758, 0.1815], ["O", 0.1424, 0.5039, 0.5514], ["O", 0.6057, 0.1978, 0.7505], ["O", 0.4411, 0.5695, 0.4311], ["O", 0.5114, 0.3585, 0.3673], ["O", 0.375, 0.7679, 0.6211], ["O", 0.8024, 0.071, 0.1732], ["O", 0.8404, 0.2986, 0.2632], ["Zr", 0.4742, 0.8766, 0.9977], ["Ga", 0.2085, 0.4642, 0.6921], ["O", 0.097, 0.354, 0.2428], ["O", 0.1814, 0.3211, 0.9848], ["Ga", 0.938, 0.0099, 0.2311], ["Zr", 0.0258, 0.9848, 0.9639], ["Zr", 0.2803, 0.0599, 0.8889], ["Zr", 0.7499, 0.9716, 0.0305], ["O", 0.656, 0.4048, 0.5397], ["O", 0.6296, 0.2832, 0.1816], ["O", 0.9311, 0.8533, 0.278], ["O", 0.7223, 0.4973, 0.3257]]}, "structure_after_r2scan": {"lattice_angstrom": [[11.591, 0.157, 0.216], [0.157, 10.765, 0.104], [0.216, 0.104, 11.966]], "sites_fractional": [["O", 0.8195, 0.2488, 0.5029], ["Zr", 0.99, 0.5997, 0.5271], ["O", 0.8909, 0.2309, 0.7559], ["Zr", 0.4327, 0.5147, 0.0221], ["Zr", 0.8144, 0.0557, 0.4725], ["O", 0.9811, 0.3133, 0.0659], ["O", 0.4936, 0.1467, 0.2469], ["Zr", 0.7013, 0.3262, 0.3945], ["Ga", 0.1276, 0.655, 0.2681], ["O", 0.1948, 0.7794, 0.1844], ["O", 0.2295, 0.5298, 0.3046], ["O", 0.9965, 0.4734, 0.3782], ["O", 0.1066, 0.0934, 0.8849], ["O", 0.919, 0.8699, 0.5072], ["Zr", 0.749, 0.1773, 0.8402], ["O", 0.1172, 0.747, 0.9635], ["O", 0.4694, 0.2438, 0.569], ["Zr", 0.7938, 0.2602, 0.0922], ["O", 0.4244, 0.5858, 0.8589], ["O", 0.4886, 0.5691, 0.179], ["O", 0.2596, 0.1274, 0.3295], ["Zr", 0.7444, 0.738, 0.3495], ["O", 0.3788, 0.3668, 0.1653], ["Zr", 0.9644, 0.9176, 0.6609], ["O", 0.2976, 0.0855, 0.5373], ["O", 0.3111, 0.3505, 0.4223], ["Zr", 0.3393, 0.6471, 0.7215], ["Ga", 0.4702, 0.1377, 0.6864], ["O", 0.5592, 0.8353, 0.8778], ["Zr", 0.4038, 0.1752, 0.409], ["O", 0.6126, 0.9216, 0.1088], ["Ga", 0.2373, 0.705, 0.0513], ["Zr", 0.6425, 0.9295, 0.7362], ["O", 0.0119, 0.6033, 0.1717], ["O", 0.336, 0.4577, 0.6599], ["Zr", 0.586, 0.6544, 0.8271], ["O", 0.8311, 0.6431, 0.4713], ["O", 0.1536, 0.9335, 0.3581], ["O", 0.3909, 0.7243, 0.0271], ["O", 0.9817, 0.7074, 0.673], ["Zr", 0.3038, 0.9366, 0.6627], ["O", 0.9772, 0.0918, 0.5797], ["Zr", 0.4837, 0.7734, 0.4551], ["O", 0.6624, 0.1516, 0.012], ["Zr", 0.5867, 0.9858, 0.2865], ["O", 0.8203, 0.4715, 0.0976], ["Zr", 0.1392, 0.0758, 0.4725], ["Zr", 0.957, 0.4232, 0.2221], ["O", 0.5222, 0.5932, 0.6648], ["O", 0.6351, 0.7236, 0.5012], ["O", 0.5736, 0.7848, 0.3043], ["O", 0.91, 0.8864, 0.0562], ["Zr", 0.3976, 0.4764, 0.3043], ["Zr", 0.215, 0.3439, 0.103], ["O", 0.6883, 0.7543, 0.7068], ["O", 0.734, 0.9234, 0.3719], ["O", 0.7717, 0.3342, 0.9289], ["O", 0.4392, 0.3394, 0.9643], ["O", 0.6216, 0.5733, 0.9823], ["Zr", 0.7201, 0.5852, 0.6055], ["O", 0.8825, 0.4692, 0.6094], ["O", 0.0696, 0.0189, 0.136], ["O", 0.448, 0.0746, 0.9756], ["O", 0.9534, 0.0518, 0.3595], ["O", 0.2501, 0.9529, 0.0071], ["O", 0.7263, 0.5401, 0.7783], ["O", 0.7509, 0.9844, 0.8598], ["O", 0.9974, 0.8718, 0.8252], ["O", 0.2928, 0.8128, 0.7869], ["Zr", 0.6636, 0.5382, 0.1662], ["Zr", 0.0132, 0.2682, 0.8927], ["Zr", 0.8122, 0.5124, 0.9228], ["O", 0.1366, 0.9342, 0.611], ["O", 0.0929, 0.3043, 0.7272], ["O", 0.7597, 0.6995, 0.1761], ["O", 0.6651, 0.1414, 0.3898], ["O", 0.3363, 0.0992, 0.7674], ["O", 0.0873, 0.2562, 0.4755], ["Ga", 0.1509, 0.3943, 0.3999], ["Zr", 0.4719, 0.4362, 0.5495], ["Zr", 0.9599, 0.2931, 0.6012], ["Zr", 0.4964, 0.22, 0.0848], ["O", 0.7802, 0.991, 0.6368], ["O", 0.4932, 0.9647, 0.6528], ["O", 0.8864, 0.6765, 0.9576], ["O", 0.3978, 0.9314, 0.1883], ["O", 0.2846, 0.168, 0.1027], ["O", 0.883, 0.1323, 0.9644], ["O", 0.4736, 0.9702, 0.4153], ["O", 0.9741, 0.4764, 0.8633], ["O", 0.1759, 0.5825, 0.7679], ["O", 0.2538, 0.5294, 0.051], ["O", 0.0798, 0.7024, 0.4083], ["Zr", 0.0274, 0.6706, 0.8364], ["Ga", 0.9065, 0.7208, 0.1132], ["Ga", 0.0142, 0.8586, 0.3836], ["Zr", 0.2353, 0.996, 0.2059], ["O", 0.1206, 0.4748, 0.5522], ["O", 0.6059, 0.1455, 0.7578], ["O", 0.4373, 0.5867, 0.4372], ["O", 0.5173, 0.3524, 0.3824], ["O", 0.3536, 0.7742, 0.5808], ["O", 0.7957, 0.0759, 0.1704], ["O", 0.8263, 0.3076, 0.2633], ["Zr", 0.4558, 0.8945, 0.0313], ["Ga", 0.1825, 0.432, 0.6885], ["O", 0.1155, 0.3365, 0.241], ["O", 0.185, 0.2992, 0.9407], ["Ga", 0.9313, 0.9985, 0.2148], ["Zr", 0.0691, 0.9379, 0.9725], ["Zr", 0.278, 0.128, 0.9289], ["Zr", 0.7551, 0.9784, 0.0276], ["O", 0.6495, 0.4322, 0.543], ["O", 0.6274, 0.3462, 0.1346], ["O", 0.9206, 0.8247, 0.2646], ["O", 0.6975, 0.5197, 0.3247]]}, "run_times": ["r²SCAN and HSE06 on the channel's crystal in our DFT code (4 atoms): 11 s on 16 vCPUs (Intel Xeon).", "melt, quench and vibrations of the glass with PET-MAD, 6 runs (116 atoms): 1,118 to 2,377 s each on 4 vCPUs (AMD EPYC, Intel Xeon).", "r²SCAN relaxation of the glass in our DFT code, 6 runs (116 atoms): 289 to 874 s each on 16 vCPUs (AMD EPYC, Intel Xeon).", "levels of the glass in our DFT code, once with HSE06 and twice with dielectric-dependent PBE0, 6 runs (116 atoms): 383 to 644 s each on 16 vCPUs (AMD EPYC, Intel Xeon).", "melt and quench of the insulator on the channel with PET-MAD, 10 runs (293 atoms): 792 to 1,807 s each on 16 vCPUs (AMD EPYC, Intel Xeon).", "r²SCAN relaxation of the stack in our DFT code, 10 runs (383 atoms): 392 to 703 s each on 16 vCPUs (AMD EPYC, Intel Xeon)."]}